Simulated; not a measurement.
{"formula": "Cs2LiLa(BO3)2", "space_group": "Pbcm", "property": "lattice thermal conductivity", "of": {"temperature_K": 300}, "method": {"name": "the phonons' Boltzmann equation with three-phonon, four-phonon and isotope scattering, and wave-like tunnelling between branches, on forces from r²SCAN", "program": "The DFT code, and phono3py 4.13, with our own scripts for the force constants, the four-phonon rates and the isotopes' scattering", "known_error": "In our test of r²SCAN near 300 K on 44 crystals that are bonded in three dimensions, it lay typically 13% above single crystals' measured values and 50% above polycrystals', and one in ten was off by a factor of 2. Our first tests had four-phonon rates from the quartic constants alone. With this record's method, on r²SCAN's or r²SCAN+rVV10's forces from the DFT code, 68 crystals' conductivities near 300 K lay a median of 12% above their measured values, and missed them by a factor of 1.3 on average. Most of those have no molecular ion."}, "notes": ["The conductivity is a mean over directions, for the perfect lattice as it is at 0 K, whether or not that survives to this temperature.", "The force constants were fitted to the forces in 36 randomly displaced supercells, with Born charges found by perturbation theory with r²SCAN.", "The strongest bonds set the cubic forces' share, which says little of a loosely held atom.", "The carriers' medians are weighted by the heat that each mode carries, and that of the free path needn't be the product of the other two. These medians follow whichever modes still carry the heat, so more scattering can raise them.", "Branches are counted from the lowest at each wavevector.", "The phonons' mesh has 125 wavevectors, and a listed mode's share of the heat is that of all its equivalent wavevectors together. The modes nearest Γ also stand for the longer waves that the mesh misses, so their shares, and those of the lowest frequencies, depend on the mesh.", "Tunnelling between branches is in the conductivity, and is left out of the shares of the heat and of the medians.", "Wavevectors q are in the reciprocal axes of the conventional cell.", "The remaining notes are on the crystal's structure and ground state.", "The gap in r²SCAN is typically 20 to 30% too narrow, by our tests."], "structure": {"cell": {"a": 7.301, "b": 10.066, "c": 10.416}, "sites": [["Cs", "8e", 0.2253, 0.0763, 0.0533], ["Li", "4d", 0.055, 0.3373, 0.25], ["La", "4d", 0.3561, 0.7253, 0.25], ["B", "4c", 0.8169, 0.25, 0], ["B", "4d", 0.3434, 0.4289, 0.25], ["O", "4c", 0.626, 0.25, 0], ["O", "4d", 0.191, 0.51, 0.25], ["O", "4d", 0.3194, 0.2924, 0.25], ["O", "4d", 0.484, 0.9839, 0.25], ["O", "8e", 0.094, 0.7115, 0.6101]], "relaxed_in": "r²SCAN", "starting_structure": "a measured one from the Crystallography Open Database"}, "values": {"conductivity_W_per_m_K": 0.98, "conductivity_by_axis_W_per_m_K": {"a": 0.7, "b": 0.93, "c": 1.3}, "isotopically_pure_conductivity_W_per_m_K": 0.99, "conductivity_in_100_nm_grains_W_per_m_K": 0.85, "conductivity_by_axis_within_one_100_nm_grain_W_per_m_K": {"a": 0.66, "b": 0.78, "c": 1.1}, "frequency_below_which_heat_is_carried_in_100_nm_grains_cm-1": {"50%": 53, "90%": 280}, "percent_of_heat_by_the_lowest_three_branches_in_100_nm_grains": 29, "lattice_thermal_diffusivity_mm2_per_s": 0.53, "isochoric_heat_capacity_MJ_per_m3_K": 1.85, "heat_carriers": {"median_free_path_nm": 5.5, "median_speed_km_per_s": 1.7, "median_lifetime_ps": 3.8, "percent_of_heat_capacity_that_carries_half_the_heat": 1.2}, "frequency_below_which_heat_is_carried_cm-1": {"50%": 41, "90%": 258}, "percent_of_heat_by_frequency_cm-1": {"0 to 50": 57, "50 to 100": 17, "100 to 150": 8, "150 to 200": 4, "200 to 250": 3, "250 to 300": 4, "300 to 350": 3, "over 350": 3}, "percent_of_heat_by_branch": {"1": 18, "2": 16, "3": 5, "4": 7, "5": 3, "6": 1, "7 to 144": 50}, "modes_that_carry_the_most_heat": [{"branch": 2, "at": "q = (0, 0, 1/5)", "equivalent_wavevectors": 2, "frequency_cm-1": 15, "speed_km_per_s": 2.3, "lifetime_ps": 76, "percent_of_heat": 7.5}, {"branch": 1, "at": "q = (0, 1/5, 0)", "equivalent_wavevectors": 2, "frequency_cm-1": 13, "speed_km_per_s": 1.9, "lifetime_ps": 80, "percent_of_heat": 5.5}, {"branch": 4, "at": "q = (0, 1/5, 0)", "equivalent_wavevectors": 2, "frequency_cm-1": 29, "speed_km_per_s": 4.3, "lifetime_ps": 13, "percent_of_heat": 4.6}, {"branch": 1, "at": "q = (0, 0, 1/5)", "equivalent_wavevectors": 2, "frequency_cm-1": 13, "speed_km_per_s": 2.0, "lifetime_ps": 51, "percent_of_heat": 3.9}, {"branch": 5, "at": "q = (1/5, 0, 0)", "equivalent_wavevectors": 2, "frequency_cm-1": 36, "speed_km_per_s": 3.1, "lifetime_ps": 7.4, "percent_of_heat": 2.2}, {"branch": 3, "at": "q = (1/5, 1/5, 0)", "equivalent_wavevectors": 4, "frequency_cm-1": 26, "speed_km_per_s": 2.1, "lifetime_ps": 10, "percent_of_heat": 2.0}, {"branch": 2, "at": "q = (0, 1/5, 1/5)", "equivalent_wavevectors": 4, "frequency_cm-1": 24, "speed_km_per_s": 2.2, "lifetime_ps": 11, "percent_of_heat": 1.9}, {"branch": 1, "at": "q = (0, 1/5, 1/5)", "equivalent_wavevectors": 4, "frequency_cm-1": 20, "speed_km_per_s": 1.9, "lifetime_ps": 14, "percent_of_heat": 1.8}], "heat_capacity_weighted_anharmonic_linewidth_percent_of_frequency": 3.6, "cubic_forces_at_classical_thermal_displacements_percent_of_harmonic": 16, "four_phonon_percent_of_heat_carrying_phonons_scattering": 14, "tunnelling_percent_of_conductivity": 29}, "ground_state": {"method": "r²SCAN", "program": "dft", "energy_above_hull_meV_per_atom": 0, "magnetic_order": "none"}, "notes_on_the_results": {"notes": ["The isotopes' scattering is by Tamura's formula, with each atom's density of modes from our own sum over 6,944 wavevectors, in place of phono3py's widths.", "The four-phonon rates are our own sum of the golden rule. Beside the quartic constants, their amplitude has the cubic ones in second order, which cancel much of the quartic term where stiff bonds swing.", "Resonances, which the three-phonon rates already count, are subtracted from the four-phonon ones, and a rate that then falls below zero is set to zero.", "The conductivity would be 12% higher without four-phonon scattering, and unchanged in the relaxation-time approximation.", "Our own correction for the longest sound waves, which phono3py's mesh samples poorly, gives 10% of the conductivity.", "The grains' walls are taken to scatter every phonon. The conductivity in grains includes 0.28 W/(m K) of tunnelling, which was calculated again with the walls' scattering added to the modes' widths. The values by axis within one grain include tunnelling.", "Tunnelling isn't calculated again for the mean values without four-phonon scattering and with one isotope of each element, but is held at 0.28 W/(m K).", "By the fitted force constants, the lowest optical mode at Γ is 21 cm⁻¹, with 87% of its kinetic energy on Cs and 11% on O; and the lowest mode of the waves that double the cell, at q = (1/2, 0, 0), is 19 cm⁻¹, with 89% of its kinetic energy on Cs. Under 40 cm⁻¹ the fit can be off by tens of cm⁻¹, and can hide a weak instability. A mode can be low because its atoms are heavy, so these shares needn't show which atom is held most loosely.", "A separate calculation of its harmonic spectrum, by frozen waves, found no imaginary mode at its own wavevectors."]}, "run_times": {"this_property": ["Drawing of randomly displaced supercells: 4 s on 4 vCPUs (AMD EPYC).", "r²SCAN single point, 40 runs: from 10 s (144 atoms, 1 k-point) to 94 s (240 atoms, 2 k-points) on 16 vCPUs, summing to 20 min.", "r²SCAN DFPT permittivity and Born charges with their ground state (48 atoms, 16 k-points, further k-points of its own for the field's response): 38 s on 16 vCPUs (Intel Xeon).", "phono3py and our own script, phonon Boltzmann transport with three-phonon scattering and randomly sampled four-phonon processes, after a fit of force constants to given forces (48 atoms, 125 three-phonon q-points): 22 min on 16 vCPUs (AMD EPYC).", "Together these used 11 vCPU-hours."]}}